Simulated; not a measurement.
{"material": "amorphous Zr₈₅Ba₁₅ oxynitride with 20% N", "nominal_atomic_percent": {"Ba": 5.59, "N": 12.54, "O": 50.17, "Zr": 31.69}, "how_its_cells_were_made": "The learned potential PET-MAD-S 1.6 cooled 6 melts of about 98 atoms (starting temperature 4000 to 4400 K) at 88 to 97 K/ps, with its pressure corrected to DFT's, to 45% of their starting temperature, and then to 300 K in a few ps. VASP, in r²SCAN+rVV10 without spin, then relaxed each glass's atoms and volume at 0 K. Springs kept the hot anions from pairing. So fast a quench leaves more disorder than a real glass has, and the composition may really crystallise or unmix.", "cell": "Number 3 of 6. One cell's values scatter about the glass's.", "atoms_in_the_cell": {"Ba": 5, "N": 12, "O": 49, "Zr": 31}, "structure": {"method": "A learned potential's quench, last relaxed in r²SCAN+rVV10 by our DFT code.", "cubic_cell_side_angstrom": 10.977, "positions_angstrom": {"Ba": [[3.52, 1.29, 10.94], [8.17, 6.89, 7.29], [4.85, 8.86, 5.94], [10.33, 0.17, 8.74], [2.91, 1.02, 7.19]], "N": [[0.53, 9.51, 2.39], [0.83, 2.83, 6.09], [7.46, 4.89, 1.49], [3.08, 0.92, 2.55], [5.14, 6.05, 1.64], [10.72, 7.45, 4.81], [7.86, 1.6, 9.7], [7.15, 4.79, 9.08], [3.92, 3.11, 3.93], [2.93, 4.04, 1.48], [1.15, 5.02, 10.67], [10.87, 7.06, 1.0]], "O": [[4.93, 9.71, 8.59], [1.19, 5.65, 6.23], [2.99, 8.79, 4.01], [0.24, 3.45, 1.72], [10.5, 8.74, 7.4], [9.57, 4.14, 10.78], [0.55, 1.28, 3.23], [9.26, 0.72, 6.35], [7.05, 2.72, 7.32], [1.24, 4.59, 3.87], [5.81, 7.83, 3.54], [10.61, 5.75, 8.22], [2.85, 7.3, 0.54], [8.0, 9.75, 8.95], [4.86, 6.92, 9.79], [8.22, 5.66, 4.72], [10.08, 5.55, 2.89], [1.84, 6.97, 2.83], [8.46, 6.96, 10.05], [9.37, 10.86, 3.86], [0.79, 10.77, 5.44], [8.21, 7.89, 2.42], [9.1, 4.23, 6.63], [0.63, 7.82, 9.65], [5.66, 2.13, 1.65], [5.83, 10.82, 10.77], [10.58, 2.93, 8.71], [4.85, 4.28, 10.29], [2.48, 5.84, 8.54], [5.89, 4.85, 6.51], [3.74, 0.18, 5.03], [6.57, 8.23, 0.26], [6.78, 2.01, 4.64], [3.77, 6.31, 4.57], [6.28, 10.65, 3.54], [3.55, 3.71, 7.09], [4.55, 9.15, 1.59], [8.84, 1.85, 1.66], [10.27, 9.76, 0.03], [4.96, 1.74, 8.69], [2.31, 8.18, 6.56], [8.17, 9.11, 5.57], [0.42, 1.12, 0.34], [8.1, 10.37, 1.24], [2.7, 9.77, 10.45], [2.05, 2.76, 9.24], [6.33, 10.92, 6.62], [9.41, 3.24, 4.16], [5.97, 4.6, 3.96]], "Zr": [[6.52, 9.2, 2.19], [4.79, 1.21, 3.66], [3.22, 5.55, 10.41], [2.03, 10.56, 3.71], [1.05, 7.25, 7.81], [4.59, 8.88, 10.38], [10.36, 6.04, 10.24], [4.96, 4.05, 2.09], [1.18, 8.75, 0.4], [10.23, 0.17, 1.8], [9.15, 3.8, 1.99], [7.03, 6.17, 3.1], [1.08, 5.4, 1.81], [1.28, 4.03, 7.72], [8.53, 3.36, 8.65], [10.59, 1.61, 5.06], [7.65, 0.15, 5.13], [10.16, 9.34, 5.57], [7.18, 1.2, 0.57], [1.88, 7.12, 4.87], [3.87, 7.44, 2.5], [7.43, 3.75, 5.48], [8.43, 8.9, 10.62], [10.21, 7.75, 2.76], [2.07, 2.81, 2.95], [0.46, 3.03, 10.6], [10.42, 4.97, 4.96], [4.22, 4.55, 5.34], [5.43, 3.71, 8.31], [6.4, 0.26, 8.59], [6.54, 5.93, 10.72]]}}, "density": {"method": "The volume that VASP's r²SCAN+rVV10 gave after the learned potential's quench.", "known_error": "It was 4% from the measured density (root mean square) in 45 oxide glasses and dense films.", "g_per_cm3": 5.61}, "thermal_conductivity": {"method": "Calculated by the harmonic theory of Allen and Feldman, in r²SCAN+rVV10 without spin, by our plane-wave PAW DFT code. That relaxed the cell's atoms again at its volume, to 0.003 eV/Å, and found its force constants by perturbation theory, at 500 eV and Γ. They were interpolated to 4×4×4 wavevectors, with the long-ranged forces of the Born charges. A mode's diffusivity sums its couplings to the others by the heat flux, and we gave that sum's delta function a Gaussian's standard deviation of 1.1 meV, which is four spacings of the lower half of the modes. The modes have Bose–Einstein statistics, and the structure is frozen at every temperature. Anharmonicity, the long free paths of sound waves, any electrons' heat and a film's interfaces are left out.", "known_error": "It usually reads low, and it failed its check on films. For about 55 bulk oxide glasses at room temperature, it gave a median 0.8 of the measured value, and 0.65 to 1.1 for eight in ten. About a quarter of those were measured as diffusivities, which we multiplied by our own heat capacities. For 19 oxide and nitride films the median was 0.8 too, but that range was 0.5 to 1.6, and it predicted the changes between one laboratory's films no better than assuming none. In–Zn and In–Ga–Zn oxides read 0.45 to 0.75, and no oxide of Hf or Zr could be checked. Other temperatures are nearly unchecked, and the cold values can be much lower still, as Si₃N₄'s was at 100 K.", "at_300_k_w_per_m_k": 0.885, "along_x_y_and_z_at_300_k_w_per_m_k": [0.909, 0.863, 0.884], "by_temperature_w_per_m_k": {"100 K": 0.438, "150 K": 0.615, "200 K": 0.74, "250 K": 0.826, "300 K": 0.885, "400 K": 0.957, "500 K": 0.996, "600 K": 1.02}}, "dielectric_response": {"method": "Perturbation theory in r²SCAN+rVV10 by our DFT code, on a shifted 2×2×2 mesh, with the ions' part from the harmonic modes at Γ. One soft mode can dominate that part in a cell.", "known_error": "These weren't themselves checked against measurements. In 356 oxide cells both constants were a median 2% above those of a method in VASP, whose static constant erred by about 25% against measured oxides. That one was 1.6 to 1.8 times too high for five of nine films with much La or Zr, and only 0.4 to 0.6 of the four highest measured constants, those of Nb₂O₅, SrTa₂O₆, LaLuO₃ and a bismuth borate.", "electronic_dielectric_constant": 5.17, "static_dielectric_constant": 26.6, "mean_born_charges_e": {"Ba": 2.92, "N": -3.25, "O": -2.66, "Zr": 4.99}}, "run_times": ["r²SCAN+rVV10 relaxation, perturbation theory with a field and Allen–Feldman sums in our DFT code (97 atoms): 480 s on 16 vCPUs (AMD EPYC)."]}